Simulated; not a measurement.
{"formula": "WNi6Pt5", "space_group": "Immm", "property": "Bader charges", "method": {"name": "r²SCAN, with Bader's analysis of the density", "program": "our DFT code", "known_error": "In our tests on over 100 crystals, our DFT code's and VASP's mean charges of an element differed by 0.01 e in the median, and by about 0.3 e at most, in perchlorates, where our DFT code's match a calculation with all the electrons."}, "notes": ["Sites are numbered by element in the order of the structure's list, and are given only where an element's atoms differ by 0.05 e or more.", "A Bader charge is not an oxidation state: in a salt it's usually smaller, and in an alloy it also counts how the atoms share the space.", "Our own script averages the atoms' charges, and gives any maximum of the density on a bond between two like atoms of a non-metal or metalloid to those atoms.", "Electrons between the atoms, as in an electride, count as an atom's unless the density has a maximum there.", "The values leave out spin–orbit coupling."], "caution": "The crystal's structure or ground state is in some doubt; see the notes after the results.", "structure": {"cell": {"a": 3.809, "b": 7.131, "c": 11.457}, "sites": [["W", "2a", 0, 0, 0], ["Ni", "4h", 0, 0.2526, 0.5], ["Ni", "8l", 0, 0.248, 0.1648], ["Pt", "2d", 0.5, 0, 0.5], ["Pt", "4i", 0, 0, 0.3347], ["Pt", "4j", 0.5, 0, 0.1614]], "relaxed_in": "r²SCAN", "starting_structure": "a calculated one from the Alexandria database"}, "values": {"mean_charges_e": {"W": 1.12, "Ni": 0.25, "Pt": -0.52}, "charges_of_unlike_sites_e": {"Ni1": 0.2, "Ni2": 0.27, "Pt1": -0.39, "Pt2": -0.44, "Pt3": -0.67}, "mean_basin_volumes_Å3": {"W": 13.0, "Ni": 10.1, "Pt": 16.4}}, "ground_state": {"method": "r²SCAN", "program": "our DFT code", "energy_above_hull_meV_per_atom": 48, "magnetic_order": "ferromagnetic"}, "notes_on_the_results": {"notes": ["The remaining notes are on the crystal's structure and ground state.", "DFT often gives a metal weak moments that the real one lacks, so this one's may not be real."]}, "run_times": {"this_property": ["Our DFT code, r²SCAN single point with Bader charges (12 atoms, 540 k-points, spin-polarised): 73 s on 16 vCPUs (Intel Xeon)."]}}